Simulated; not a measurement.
{"step": "Si–H + H in a bond of the channel → bare Si + H₂, in a cell of charge −1", "site": "a dangling bond on Si, backed by two Si and one O", "place": "0.6 Å into the Si from interface 2, the lower (001) face of Si under HfO₂", "stack": "HfO₂ on Si(001)", "series": ["H that takes the H off one passivated site (at H122, a dangling bond on Si, backed by two Si and one O) in a stack of HfO₂ on Si(001), by that H", "the step X–H + H in a bond of the channel → bare X + H₂, in a cell of charge −1 (X is the site's own atom), at the dangling bonds in a stack of HfO₂ on Si(001)"], "model": "The clean cell has 237 atoms and is 10.9 × 10.9 Å in the plane. It repeats 17 Å of Si and 14 Å of amorphous HfO₂, with no vacuum. The cell is a periodic stack of 17 Å of Si(001), at its own r²SCAN lattice in the plane, and 14 Å of amorphous HfO₂, of about 10.0 g/cm³. The channel's two faces have 24 Si–O and 4 Si–H bonds, and 2 Si–Si between their own atoms. The film has just enough oxygen to close every shell. The learned potentials NEP89 and PET-MAD melted the film and cooled it over about 160 ps, with restraints that kept the faces' chosen bonds, the layers and a small dipole, and kept it from crystallising. It was chosen from several such quenches for a clean gap and a weak field in the channel, in r²SCAN. r²SCAN made and undid 24 defects in it, to let it settle, and relaxed its atoms and its period. A real interface has many local structures, and this is only one model.", "method": "Plane-wave PAW DFT in our DFT code, with waves that fade out about a cutoff of 510 eV and end at 561, the one k-point (¼, ¼, ¼) and 0.01 eV of Gaussian smearing. A model of springs sketched routes for this step, with its possible partners and the sides from which they meet. A learned potential followed those, and proposed 4 routes. The meta-GGA r²SCAN took a single point at each one's top, and relaxed the ends of each, with all atoms free in a fixed lattice. It ran a climbing-image nudged elastic band of five inner images on 2 of them, and the one with about the lowest top is given, with a preference for the named bonds and for low ends. The values in the screened hybrid HSE06 and the double range-separated hybrid HISS are single points on r²SCAN's structures. A charge's periodic images are removed by this study's own solution of Komsa and Pasquarello's model for layered dielectrics. A band edge is the bulk's in the same functional, lined up by the potential in its layer. Every functional's start, top and end were solved with a search for lower electronic states. This is one step at one site of one model, and another mechanism can be lower. The energies have no vibrations, tunnelling or temperature.", "known_errors": "Against 10 measured activation energies of H₂'s reaction with dangling bonds and of the H's loss, with zero-point terms, HSE06 was 0.35 eV off on average (16% of their size). That missed our marks, but beat predicting no change between like cases. The others' mean misses were: HISS 0.36 eV (17%), r²SCAN 0.39 eV (18%). At the Si and Ge of a channel, its barriers counted from H₂ in the gas were on average 0.33 eV too low (21%), and its energies to free an H atom 0.48 eV too high (18%). Some of the measured barriers count from H₂ dissolved in the oxide, which could move that first error by 0.1 eV (6%) either way. Those are all in Si, SiGe, SiC or SiO₂, and no other material's, passivant's or step's energy was checked. This stack's HSE06 barrier for holes from Si into amorphous HfO₂, as a mean over its interfaces, is 0.20 eV (8%) under the median of 6 laboratories' measurements, which span 0.6 eV. This stack's HSE06 barrier for electrons from the valence edge of Si into amorphous HfO₂, as a mean over its interfaces, is 0.07 eV (2%) under one laboratory's measurement. In 162 cases drawn at random, a wider search from another seed found a top over 0.1 eV lower in r²SCAN for 11, by up to 1.05 eV (65% of its barrier). In 124 cases, VASP's r²SCAN barrier on the same structures differed by 0.01 eV on average (0.9%). A site alone was relaxed once from the clean stack's structure, with no search for lower forms. ", "notes": ["In r²SCAN H239 starts on Si16 alone, and not midway in a bond.", "In r²SCAN the program warned that an end may lie above its minimum, which would make the barrier from it too low.", "In r²SCAN the path passes a well of at least 0.71 eV, so it is more than one step, and only one of its tops was climbed.", "In r²SCAN the path dips at least 0.61 eV under its end on that side of the top, so the barrier from that dip is higher.", "The hybrids' values are single points on r²SCAN's path.", "In r²SCAN another route's start, with the reactants placed otherwise, lies 0.85 eV under this one's, so the barrier from there is that much higher.", "In HSE06, HISS and r²SCAN the top has an electron in the stack's own bands, or on atoms further from the site. Its energy then may depend on this thin cell, so no barrier or reaction energy uses it."], "conventions": "The reaction energy is the end's less the start's. Each is this route's own local minimum, with the reactants or the products side by side, and their lowest form can lie well under it. Atoms keep their numbers in the clean stack, but for added ones and the site's own H, which follow those, and z runs across the layers. Each near atom is given in one periodic image, so a bond may cross the cell's edge. An IAO charge is an atom's charge in our DFT code's intrinsic atomic orbitals. This thin cell's gap is wider than the bulk's, so it can hold a carrier on atoms that it would leave in a thick layer.", "bonds_in_r²SCAN": {"broken": ["Si4–H238", "Si16–H239"], "formed": ["Si16–Si22", "Hf143–H239", "H238–H239"]}, "reaction_energy_eV": {"HSE06": 0.32, "HISS": 0.37, "r²SCAN": 0.27}, "eV over the neutral dangling bond alone, H₂ in the gas and an electron at the conduction edge of Si": {"start": {"HSE06": -0.15, "HISS": -0.18, "r²SCAN": -0.08}, "end": {"HSE06": 0.18, "HISS": 0.19, "r²SCAN": 0.19}}, "agreement_of_the_functionals": {"all_give_the_reaction_energy_one_sign": true}, "paths": {"r²SCAN": {"distance_along_it_angstrom": [0.0, 1.18, 3.0, 4.81, 6.51, 7.9, 8.59], "uncorrected_energy_eV": [0.0, 0.4, 1.1, 0.34, -0.36, 0.36, 0.26], "lengths_angstrom": {"Si3–H239": [2.86, 2.57, 1.98, 2.82, 3.46, 3.49, 3.57], "Si4–H238": [1.49, 1.49, 1.49, 1.49, 1.48, 2.01, 2.39], "Si11–H239": [2.57, 1.65, 1.65, 1.86, 3.56, 3.42, 3.51], "Si16–Si22": [2.7, 2.41, 2.38, 2.38, 2.38, 2.38, 2.38], "Si16–H239": [1.6, 2.73, 4.46, 5.78, 6.84, 6.56, 6.81], "Hf143–H239": [6.06, 5.29, 3.85, 3.51, 1.92, 2.23, 2.32], "H238–H239": [3.96, 3.13, 2.31, 2.57, 2.51, 0.86, 0.77]}}}, "hydrogen's_vibrations_in_r²SCAN": {"moving_atoms_with_all_others_held": ["H238", "H239"], "harmonic_modes_per_cm": {"start": [576, 652, 748, 753, 1594, 2104], "top": [98, 613, 727, 774, 1287, 2103], "end": [402, 483, 547, 600, 830, 3791]}, "note": "The top's unstable mode needs atoms that are held here, so it isn't among these, and the top's zero-point term keeps a mode too many.", "zero_point_energy_to_add_eV": {"barrier": {"H": -0.051, "D": -0.036}, "reverse_barrier": {"H": -0.065, "D": -0.046}, "reaction_energy": {"H": 0.014, "D": 0.01}}}, "electrons_in_HSE06": {"gap of Si, eV": 1.13, "start": {"iao_charges": {"H238": -0.13, "H239": -0.19, "Si4": 0.68, "Si3": 1.06, "Si11": -0.14}, "localised orbitals over the valence edge of Si": [{"eV": 0.48, "spin": "both", "filling": 1.0, "largest_shares": {"Si22": 0.24, "H239": 0.12, "Si16": 0.08, "Si8": 0.05}}]}, "top": {"iao_charges": {"H238": -0.13, "H239": -0.09, "Si4": 0.66, "Si3": 1.03, "Si11": -0.01}, "hirshfeld_spins": {"H239": 0.14, "Si3": 0.12, "Si11": 0.12, "Si4": 0.08}}, "end": {"iao_charges": {"H238": 0.07, "H239": -0.06, "Si4": 0.22, "Si3": 1.05, "Si11": -0.14}, "localised orbitals over the valence edge of Si": [{"eV": 0.46, "spin": "both", "filling": 1.0, "largest_shares": {"Si4": 0.35, "Si12": 0.09, "Si11": 0.08, "H238": 0.08}}]}}, "ends_in_r²SCAN": {"start": [{"atom": "H238", "bonds_angstrom": {"Si4": 1.494}}, {"atom": "H239", "bonds_angstrom": {"Si16": 1.599}}, {"atom": "Si4", "bonds_angstrom": {"H238": 1.494, "O117": 1.644, "Si12": 2.32, "Si11": 2.332}, "bond_angles_degrees": [97.7, 109.2, 111.1, 111.6, 112.2, 114.3]}, {"atom": "Si3", "bonds_angstrom": {"O121": 1.617, "O118": 1.647, "Si14": 2.329, "Si11": 2.338}, "bond_angles_degrees": [101.4, 106.9, 107.2, 107.9, 112.2, 120.4]}, {"atom": "Si11", "bonds_angstrom": {"Si19": 2.331, "Si4": 2.332, "Si3": 2.338, "Si20": 2.357}, "bond_angles_degrees": [103.4, 104.8, 107.7, 111.9, 114.4, 114.6]}], "end": [{"atom": "H238", "bonds_angstrom": {"H239": 0.772}}, {"atom": "H239", "bonds_angstrom": {"H238": 0.772, "Hf143": 2.324}, "bond_angles_degrees": [101.0]}, {"atom": "Si4", "bonds_angstrom": {"O117": 1.69, "Si11": 2.385, "Si12": 2.39}, "bond_angles_degrees": [94.8, 97.8, 101.0]}, {"atom": "Si3", "bonds_angstrom": {"O121": 1.62, "O118": 1.647, "Si14": 2.335, "Si11": 2.346}, "bond_angles_degrees": [103.0, 105.2, 107.4, 107.9, 114.8, 117.5]}, {"atom": "Si11", "bonds_angstrom": {"Si19": 2.34, "Si20": 2.345, "Si3": 2.346, "Si4": 2.385}, "bond_angles_degrees": [101.2, 108.0, 109.9, 111.4, 112.3, 113.3]}]}, "near_atoms_in_r²SCAN_angstrom": {"start": {"H239": [-2.04, 1.53, 0.33], "Si11": [-0.21, 0.34, 1.68], "Si3": [-1.36, -1.25, 0.41], "Si4": [1.09, 1.81, 0.43], "H238": [1.77, 1.11, -0.7], "O118": [-0.15, -2.29, 0.02], "O121": [-2.08, -0.83, -0.97], "O134": [0.28, -0.5, -2.68], "O117": [0.21, 3.07, -0.16], "Si20": [1.25, -0.96, 3.0], "Si2": [1.06, -3.37, 0.31], "Hf174": [-1.71, -1.24, -2.85], "Si19": [-1.57, 1.71, 2.99], "Hf143": [1.58, -2.26, -2.71], "Si10": [2.62, -2.34, 1.7], "O202": [0.64, 2.59, -2.91], "O120": [1.83, -3.47, -1.13], "Hf179": [1.44, 0.82, -3.73], "Si1": [-1.11, 4.02, 0.13], "Si14": [-2.93, -2.42, 1.68], "O197": [2.75, -0.61, -3.22], "Si12": [2.6, 3.05, 1.68], "Si16": [-2.73, 2.7, 1.18], "O125": [4.38, -1.05, -1.07], "Si7": [4.47, -1.48, 0.49], "O126": [-4.51, 1.38, -1.45], "O119": [-1.59, 4.37, -1.37], "Si8": [-4.66, 1.91, 0.09], "O181": [3.3, 2.46, -2.72], "O158": [3.79, -2.94, -3.11], "Si22": [-4.14, 4.36, 2.77]}, "top, those over 0.1 Å from the start": {"H239": [0.0, 0.0, 0.0], "Si4": [1.13, 1.86, 0.52], "H238": [1.85, 1.22, -0.62], "O118": [-0.25, -2.41, 0.05], "O117": [0.0, 2.9, -0.06], "Si12": [2.63, 3.16, 1.7], "Si16": [-2.92, 3.04, 1.44], "O126": [-4.37, 1.46, -1.4], "O181": [3.4, 2.55, -2.66], "Si22": [-4.22, 4.43, 2.86]}, "end, those over 0.1 Å from the start": {"H239": [2.06, -1.15, -0.65], "Si4": [1.1, 1.68, 0.08], "H238": [1.76, -0.45, -0.79], "O117": [-0.05, 2.91, -0.13], "O120": [1.77, -3.57, -1.15], "Si12": [2.48, 2.96, 1.56], "Si16": [-2.93, 3.01, 1.42], "O126": [-4.39, 1.45, -1.42], "Si22": [-4.24, 4.4, 2.84]}}, "other_routes_in_r²SCAN": ["Its top lies 0.03 eV under the given one's."], "run_times": ["r²SCAN relaxation in our DFT code (237 atoms): 120 s on 16 vCPUs (AMD EPYC).", "r²SCAN single point with a search for lower states in our DFT code, 6 runs (236 to 238 atoms): 243 to 2,103 s each on 16 vCPUs (AMD EPYC, AMD EPYC 9755, Intel Xeon Platinum 8488C).", "sketches of the reaction's routes from a model of springs: 2 s on 2 vCPUs (AMD EPYC).", "searches for saddles and their ends with a learned potential, and not DFT (238 atoms): 72 s on one shared H100.", "r²SCAN single point in our DFT code, 4 runs (238 atoms): 71 to 178 s each on 16 vCPUs (AMD EPYC 9755, AMD EPYC 9R45, Intel Xeon).", "r²SCAN relaxation of a reaction's end in our DFT code, 11 runs (236 to 238 atoms): 135 to 476 s each on 16 vCPUs (AMD EPYC, Intel Xeon).", "r²SCAN elastic band in our DFT code, 2 runs (238 atoms): 2,296 to 2,324 s each on 16 vCPUs (AMD EPYC, Intel Xeon).", "HSE06 single point with a search for lower states in our DFT code, 6 runs (236 to 238 atoms): 1,272 to 3,190 s each on 32 vCPUs (AMD EPYC, AMD EPYC 9755, Intel Xeon).", "HISS single point with a search for lower states in our DFT code, 5 runs (236 to 238 atoms): 1,181 to 5,417 s each on 32 vCPUs (AMD EPYC, Intel Xeon).", "HISS single point with a search for lower states in our DFT code (237 atoms): 79 s on one H100.", "r²SCAN displacements of hydrogen in our DFT code, 3 runs (238 atoms): 453 to 1,474 s each on 16 vCPUs (AMD EPYC, Intel Xeon)."]}